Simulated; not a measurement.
{"formula": "La2Te2S", "space_group": "Ibam", "property": "effective masses", "method": {"name": "r²SCAN+rVV10 without spin–orbit coupling or phonons, as the bare bands' conductivity masses, averaged over each edge's carriers at 300 K", "program": "The DFT code and BoltzTraP2 26.3.1", "known_error": "In our tests against HSE06 with spin–orbit coupling, r²SCAN's mean masses were 8% off for the electrons of 12 semiconductors and 13% off for the holes of nine, which were mostly too light."}, "notes": ["A carrier's mass is the harmonic mean over directions.", "The distance to the next band is the least at one k-point, among the states within 0.1 eV of the edge.", "Spin–orbit coupling on its heavy atoms can change the masses markedly.", "Coordinates of k are in the reciprocal axes of the conventional cell.", "The remaining notes are on the crystal's structure and ground state.", "Without spin–orbit coupling, a narrow gap in r²SCAN+rVV10 of a compound of Sb, Te, Hg or Tl can be too wide as well as too narrow.", "With spin–orbit coupling a gap in r²SCAN+rVV10 is usually too narrow, so it needn't be nearer the real one than the gap without."], "caution": "The crystal's structure or ground state is in some doubt; see the notes after the results.", "structure": {"cell": {"a": 8.091, "b": 12.441, "c": 6.613}, "sites": [["La", "8j", 0.233, 0.1064, 0], ["Te", "8j", 0.1383, 0.3564, 0], ["S", "4a", 0, 0, 0.25]], "relaxed_in": "r²SCAN+rVV10", "starting_structure": "a calculated one from the Alexandria database"}, "values": {"electron_mass_mₑ": 0.44, "electron_masses_by_direction_mₑ": {"along b": 0.32, "along c": 0.36, "along a": 1.0}, "electron_density_of_states_mass_mₑ": 0.49, "effective_density_of_conduction_states_at_300_K_per_cm3": 8.5e+18, "conduction_bottom_at": "zone-boundary point k = (0, 1, 0)", "distance_to_the_next_conduction_band_eV": 0.95, "hole_mass_mₑ": 0.43, "hole_masses_by_direction_mₑ": {"along c": 0.2, "along a": 0.86, "along b": 1.2}, "hole_density_of_states_mass_mₑ": 0.55, "effective_density_of_valence_states_at_300_K_per_cm3": 1e+19, "valence_top_at": "Γ", "distance_to_the_next_valence_band_eV": 0.31}, "ground_state": {"method": "r²SCAN+rVV10", "program": "dft", "energy_above_hull_meV_per_atom": 70, "magnetic_order": "none"}, "notes_on_the_results": {"notes": ["The remaining notes are on the crystal's structure and ground state.", "Another structure of this formula, one from Alexandria in space group Cmc2_1, lies 30 meV per atom below the crystal."]}, "run_times": {"this_property": ["r²SCAN+rVV10 single point with band energies, 6 runs (10 atoms, 72 k-points): from 8 s (bands at 34 k-points) to 21 s (bands at 320 k-points) on 16 vCPUs (AMD EPYC), summing to 90 s.", "BoltzTraP2, band interpolation and Boltzmann transport (10 atoms, 3 bands, 604 irreducible k-points): 12 s on 4 vCPUs (AMD EPYC).", "Together these used 25 vCPU-minutes."]}}